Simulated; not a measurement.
{"formula": "V2O2(AsO4)", "space_group": "P2_12_12_1", "property": "refractive index and optical absorption", "method": {"name": "r²SCAN+U by independent particles, moved to HSE06's gap, without excitons, local fields, phonons or spin–orbit coupling", "program": "dft", "known_error": "We have no test on magnets, and in our tests on 54 other crystals with direct gaps over 1.2 eV, it missed the refractive index measured below the gap by 3% on average."}, "notes": ["HSE06 can hold up moments and open a false gap in a compound that is really a metal, as many with one d electron or a mixed valence are.", "The onsets share the error of HSE06's gap. In our tests on seven magnetic oxides of Ti or V, HSE06's gap was 0.9 to 2.2 eV wider than the measured one.", "The remaining notes are on the crystal's structure and ground state.", "In our tests on oxides, the gap in r²SCAN with a U missed measured ones by 0.5 eV on average, and was about as often too wide as too narrow.", "r²SCAN+U can choose the wrong magnetic order, or give one to a crystal that really has none."], "caution": "Some of these results are doubtful; see the notes after them.", "structure": {"cell": {"a": 4.758, "b": 8.849, "c": 9.468}, "sites": [["V", "4a", 0.1021, 0.1668, 0.3929], ["V", "4a", 0.1156, 0.5079, 0.4044], ["As", "4a", 0.1118, 0.1593, 0.8085], ["O", "4a", 0.0828, 0.1557, 0.9838], ["O", "4a", 0.0868, 0.8376, 0.0177], ["O", "4a", 0.1052, 0.5147, 0.0064], ["O", "4a", 0.2071, 0.6626, 0.7727], ["O", "4a", 0.214, 0.6779, 0.2646], ["O", "4a", 0.2158, 0.9989, 0.2519]], "relaxed_in": "r²SCAN+U (U = 1 eV on V)", "starting_structure": "a calculated one from the Materials Project"}, "values": {"refractive_index_at_long_wavelengths": 2.18, "electronic_permittivity": 4.76, "refractive_index_at_589_nm": 2.34, "refractive_index_at_589_nm_by_polarisation": {"along a": 2.51, "along b": 2.23, "along c": 2.28}, "birefringence_at_long_wavelengths": 0.196, "birefringence_at_589_nm": 0.285, "abbe_number": null, "onset_of_direct_absorption_at_1_per_μm_eV": 2.46, "onset_above_band_gap_eV": 0.12, "onset_of_direct_absorption_at_10_per_μm_eV": 2.95, "direct_absorption_at_589_nm_per_μm": 0, "efficiency_of_an_ideal_solar_cell_0.5_μm_thick_by_direct_absorption_percent": 13.2}, "ground_state": {"method": "r²SCAN+U", "program": "dft", "energy_above_hull_meV_per_atom": 0, "magnetic_order": "ferromagnetic", "kind_of_order_is_decided_in_this_method": false}, "notes_on_the_results": {"notes": ["Every transition is moved up by 1.42 eV, which makes the least direct gap 2.34 eV, as in HSE06. That is also its band gap.", "The transition across r²SCAN+U's least direct gap, at Γ, is weak: its Kane energy 2|p|²/m is 0.01 eV, as a mean over polarisations (0.00 along a, 0.04 along b and 0.00 along c). That is summed over the 2 transitions within about 0.03 eV of the lowest. No transition at that point up to 3.0 eV higher has a mean Kane energy of 1 eV.", "Some polarisation reaches 1 per μm at 2.35 eV, and at 2.51 eV all of them do, a spread of 0.16 eV. By axis, it is first reached at 2.51 eV along a, 2.35 eV along b and 2.49 eV along c.", "Up to 9 eV, the mean ε₂, smoothed, has a peak of 4.0 at 3.2 eV.", "The mean index rises by 0.2109 from 656 to 486 nm, for an Abbe number of 6.4, which doesn't count, since the crystal absorbs at or near those wavelengths.", "Sunlight (AM1.5G) offers 8.4 mA/cm² above the band gap of 2.34 eV, of which a film 500 nm thick on a mirror, with no reflection at its front, absorbs 7.0. With only the radiative loss of a perfect absorber with that gap, a film's efficiency would be 13.2%. That is as uncertain as the absorption near the edge.", "The shift exceeds the gap that it corrects, so the strength of the absorption near the edge is uncertain. Where that absorption is strong, the index is uncertain too, even at long wavelengths. In a magnet one shift for all transitions is crude, and those within an ion's own shell, which colour many such crystals, are missing.", "The remaining notes are on the crystal's structure and ground state.", "The magnetic order is undecided, since the lowest states are too close to rank with confidence."]}, "run_times": {"this_property": ["HSE06 single point with band energies (36 atoms, 45 k-points, bands at 8 k-points, spin-polarised): 3.6 min on 32 vCPUs (AMD EPYC).", "r²SCAN+U single point with independent-particle optics, 2 runs (36 atoms, 96 k-points, spin-polarised): 2.7 min (1 k-point for the optics, 85 empty bands) and 39 min (133 empty bands) on 16 vCPUs (AMD EPYC).", "Together these used 13 vCPU-hours."]}}